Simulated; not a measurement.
{"material": "amorphous SiO₂/largely crystalline HfO₂ with an oxide layer of 50% Li and 50% Ta", "family": "dipole layers between amorphous silica and largely crystalline hafnia", "design": {"dopant": "Li", "codopant": "Ta", "share": 50}, "added_cations_1e14_per_cm2": {"Li": 3.63, "Ta": 3.63}, "method": "Learned potentials made this structure. NEP89 quenched the two films, and PET-MAD relaxed them, and then, with every mass set to 25 u, melted the middle of the stack at 5000 K, held it at 3200 K for 4.5 ps, cooled it to 1400 K in 9 ps and then to 100 K, and relaxed it. r²SCAN at 500 eV (PAW, Γ point, dipole correction) then relaxed it for up to 12 steps, towards 0.12 eV/Å. Atoms tagged 0 stayed where the potentials put them, and those tagged 2 moved as one body. The undoped stacks' and crystalline oxides' values were calculated beforehand in the DFT code, with the same PAW files. A threshold shift is the vacuum step of a blank, which is the same stack with a layer of HfO₂, less this stack's.", "check_against_measurements": "This method missed its check: for six elements, differences between mean shifts were 0.32 V off, where 0.25 was allowed and predicting no change gives 0.44. That supports a large change's direction, and not its size. The other quantities are unchecked. No measured shift was compared for Li.", "limits": "There is no silicon channel, gate metal or fixed charge, and the layer was put at the interface by hand. The potentials have no explicit long-range electrostatics. PET-MAD's energies favour large dipoles more than r²SCAN's do, so it probably exaggerates differences between layers. The slab's free faces can set its gap. The melt's height is fixed by an assumed volume for each oxide, which the added thickness mostly repeats.", "note": "This is one small glass. Its step scatters from glass to glass by 0.6 to 1.2 V, depending on the layer, so only the mean of many is a prediction. A state's shares are as the DFT code divides it among the atoms, and another division would give other shares.", "zero_of_the_shifts": "The blank only adds HfO₂ to HfO₂, which should shift nothing, yet its vacuum step lies 0.26 ± 0.05 V from that of the stack with no layer, for an unknown cause. So the zero of these shifts is unsure by about that much, and those from the blank were mostly more negative than the measured ones.", "threshold_shift_of_all_cells_V": {"mean": -0.584, "standard_error": 0.069, "cells": 128, "mean_from_the_stack_with_no_layer": -0.319}, "r2SCAN": {"vacuum_step_hafnia_less_silica_eV": -0.901, "slab_gap_eV": 3.736, "highest_filled_state_shares": {"O": 0.96, "Si": 0.0, "Hf": 0.04, "Li": 0.0, "Ta": 0.0}, "lowest_empty_state_shares": {"O": 0.34, "Si": 0.0, "Hf": 0.23, "Li": 0.0, "Ta": 0.43}, "threshold_shift_V": 0.154, "largest_force_left_eV_per_angstrom": 0.077, "dopants": {"Li": {"effective_coordination_number": 2.97, "oxygen_bond_angstrom": 1.979, "share_of_its_oxygens_on_Si": 0.5, "share_of_its_oxygens_on_Hf": 0.5}, "Ta": {"effective_coordination_number": 4.36, "oxygen_bond_angstrom": 1.902, "share_of_its_oxygens_on_Si": 0.06, "share_of_its_oxygens_on_Hf": 0.75}}, "Si_O_Si_bridges": 46, "oxygens_on_one_Si": 5, "O_O_bonds": 0}, "structure_from_the_learned_potentials": {"cell_angstrom": [10.5, 10.5, 28.0], "elements": "O Si Si O Si Si O O O O O O O O Si Si O Si O O Si O Si O O O O O O O O O Si Si Si Si O Si O O O O O O O O O Si Si Si O O Si O Si Si Si O O Si O Si O O O O O O O O Si O O O O Hf O Hf Hf O O Hf O O Hf O O O O O O O O O Hf O O O O Hf Hf O Hf Hf Hf O O Hf O Hf O O Hf Hf Hf O Hf O Hf Hf O Hf O O O O O O O O O O O O Hf O O Hf O O Hf Hf O O O Li Li O Li Ta O O Ta O O O Ta O Li O O O Ta O", "tags": "00111101010010011110101010000111100000111001111110000100010111100000100121211221211121122222111212121221122221222221121211111112212111122221121211111111111111111111", "positions_angstrom": [[3.792, 8.636, 7.442], [7.759, 6.128, 5.709], [9.886, 1.021, 9.206], [5.386, 9.437, 11.995], [10.482, 8.776, 8.717], [1.832, 10.088, 10.775], [2.529, 9.743, 5.513], [4.036, 5.249, 9.647], [0.84, 8.974, 7.316], [9.722, 7.32, 8.778], [9.82, 1.981, 7.845], [0.315, 0.647, 5.825], [0.93, 8.915, 10.004], [5.934, 2.507, 5.419], [5.158, 8.145, 8.184], [5.867, 0.373, 11.426], [7.855, 3.464, 11.708], [3.103, 1.436, 8.821], [4.838, 1.606, 11.594], [5.305, 6.587, 7.801], [1.996, 0.989, 13.566], [7.894, 6.068, 7.32], [4.801, 5.399, 11.086], [7.062, 10.428, 5.373], [6.5, 3.03, 9.472], [6.581, 5.103, 5.261], [7.075, 1.338, 7.571], [5.059, 8.904, 5.136], [7.426, 7.683, 5.3], [5.003, 8.317, 9.748], [2.862, 8.842, 11.429], [6.292, 0.39, 9.879], [7.377, 4.141, 10.264], [0.003, 4.905, 5.848], [1.467, 10.311, 6.598], [2.9, 5.617, 5.642], [6.392, 8.9, 7.441], [5.436, 4.038, 5.726], [4.4, 4.181, 12.083], [2.754, 2.328, 12.992], [8.803, 1.649, 10.256], [0.161, 3.307, 5.695], [8.515, 2.015, 5.522], [6.397, 5.337, 10.75], [2.452, 4.135, 17.095], [0.734, 0.941, 10.075], [2.647, 2.903, 9.243], [8.38, 1.89, 11.787], [6.086, 1.579, 8.795], [7.073, 1.446, 5.953], [10.377, 5.223, 7.447], [4.625, 1.343, 8.15], [3.629, 8.592, 5.806], [8.632, 4.852, 9.472], [6.535, 8.962, 5.802], [9.963, 1.967, 6.225], [4.356, 5.309, 8.066], [4.805, 4.479, 15.735], [9.2, 5.596, 5.127], [4.331, 2.675, 12.685], [3.111, 0.323, 10.019], [4.356, 8.372, 11.246], [9.422, 10.018, 8.743], [1.372, 5.433, 5.174], [4.016, 4.548, 5.055], [2.956, 5.472, 7.268], [5.168, 4.098, 7.342], [2.117, 0.875, 7.672], [9.374, 1.714, 13.007], [3.246, 7.139, 5.235], [9.157, 5.873, 8.3], [7.236, 0.776, 12.242], [4.387, 7.446, 22.945], [5.239, 2.41, 13.972], [0.89, 10.26, 22.9], [7.977, 10.064, 16.897], [7.9, 8.789, 14.932], [0.889, 3.64, 21.41], [4.39, 8.892, 21.423], [1.442, 0.166, 12.321], [6.141, 5.055, 20.928], [2.533, 7.702, 18.621], [4.217, 6.511, 17.864], [8.507, 0.759, 15.427], [4.388, 3.639, 21.412], [9.222, 0.421, 18.157], [2.916, 0.084, 14.612], [6.141, 10.305, 20.938], [0.888, 5.006, 22.885], [7.887, 10.259, 22.899], [7.891, 5.007, 22.885], [2.639, 5.054, 20.929], [0.982, 6.311, 19.118], [2.727, 9.157, 17.178], [9.657, 7.604, 15.2], [7.886, 2.202, 22.941], [10.488, 6.968, 13.466], [7.886, 7.446, 22.943], [0.468, 9.203, 15.46], [6.138, 6.302, 22.515], [0.641, 5.082, 17.639], [4.387, 2.2, 22.943], [0.889, 8.894, 21.425], [9.568, 2.36, 14.924], [8.121, 4.939, 16.678], [2.64, 2.525, 21.128], [9.639, 7.779, 21.133], [7.889, 8.893, 21.424], [9.638, 10.306, 20.943], [5.934, 7.583, 18.726], [6.138, 7.779, 21.132], [2.638, 10.306, 20.94], [9.638, 6.3, 22.515], [9.637, 1.058, 22.524], [2.638, 6.301, 22.515], [9.744, 3.243, 17.007], [9.677, 7.51, 18.954], [0.889, 2.202, 22.94], [9.789, 2.148, 18.763], [6.138, 1.054, 22.522], [0.813, 8.738, 19.257], [5.785, 2.748, 15.817], [6.251, 8.832, 17.132], [4.296, 2.935, 19.262], [6.526, 1.097, 17.293], [0.921, 1.444, 14.755], [7.844, 6.166, 14.935], [9.638, 2.527, 21.129], [4.393, 10.258, 22.897], [8.034, 2.857, 19.373], [4.39, 5.005, 22.885], [4.324, 8.564, 19.344], [1.525, 1.198, 17.542], [0.993, 3.308, 19.106], [6.45, 7.487, 15.589], [9.64, 5.054, 20.927], [6.137, 2.526, 21.129], [7.888, 3.641, 21.41], [2.639, 7.78, 21.133], [7.798, 8.261, 19.353], [6.219, 2.298, 18.825], [2.639, 1.056, 22.523], [9.201, 8.279, 17.145], [0.889, 7.446, 22.944], [1.916, 6.62, 16.857], [1.701, 4.243, 8.459], [8.132, 10.413, 13.782], [7.697, 3.426, 15.202], [1.756, 2.988, 10.925], [3.565, 5.856, 16.02], [4.518, 6.827, 11.794], [1.272, 4.727, 11.723], [1.788, 10.297, 16.128], [4.554, 7.178, 15.118], [6.525, 3.735, 17.541], [6.769, 6.361, 17.239], [2.811, 2.587, 18.049], [10.061, 5.805, 16.052], [8.099, 4.609, 13.616], [2.406, 5.365, 14.503], [4.052, 1.996, 16.827], [9.161, 5.582, 18.335], [0.882, 5.305, 13.372], [10.073, 4.105, 13.966]]}, "structure_after_r2SCAN": {"cell_angstrom": [10.5, 10.5, 28.0], "elements": "O Si Si O Si Si O O O O O O O O Si Si O Si O O Si O Si O O O O O O O O O Si Si Si Si O Si O O O O O O O O O Si Si Si O O Si O Si Si Si O O Si O Si O O O O O O O O Si O O O O Hf O Hf Hf O O Hf O O Hf O O O O O O O O O Hf O O O O Hf Hf O Hf Hf Hf O O Hf O Hf O O Hf Hf Hf O Hf O Hf Hf O Hf O O O O O O O O O O O O Hf O O Hf O O Hf Hf O O O Li Li O Li Ta O O Ta O O O Ta O Li O O O Ta O", "tags": "00111101010010011110101010000111100000111001111110000100010111100000100121211221211121122222111212121221122221222221121211111112212111122221121211111111111111111111", "positions_angstrom": [[3.792, 8.636, 7.442], [7.759, 6.128, 5.709], [9.889, 1.01, 9.182], [5.419, 9.46, 11.981], [10.483, 8.768, 8.712], [1.839, 10.079, 10.75], [2.529, 9.743, 5.513], [4.022, 5.264, 9.643], [0.84, 8.974, 7.316], [9.72, 7.316, 8.787], [9.82, 1.981, 7.845], [0.315, 0.647, 5.825], [0.933, 8.897, 10.0], [5.934, 2.507, 5.419], [5.158, 8.145, 8.184], [5.925, 0.379, 11.392], [7.876, 3.491, 11.667], [3.105, 1.44, 8.813], [4.9, 1.623, 11.496], [5.305, 6.587, 7.801], [2.098, 1.035, 13.466], [7.894, 6.068, 7.32], [4.838, 5.433, 11.051], [7.062, 10.428, 5.373], [6.491, 3.032, 9.461], [6.581, 5.103, 5.261], [7.075, 1.338, 7.571], [5.059, 8.904, 5.136], [7.426, 7.683, 5.3], [5.026, 8.331, 9.744], [2.886, 8.841, 11.406], [6.334, 0.363, 9.842], [7.38, 4.15, 10.225], [0.003, 4.905, 5.848], [1.467, 10.311, 6.598], [2.9, 5.617, 5.642], [6.392, 8.9, 7.441], [5.436, 4.038, 5.726], [4.512, 4.202, 12.044], [2.815, 2.373, 12.836], [8.796, 1.676, 10.185], [0.161, 3.307, 5.695], [8.515, 2.015, 5.522], [6.422, 5.379, 10.664], [2.735, 4.219, 16.905], [0.725, 0.91, 10.061], [2.66, 2.906, 9.244], [8.421, 1.926, 11.72], [6.087, 1.574, 8.79], [7.073, 1.446, 5.953], [10.377, 5.223, 7.447], [4.625, 1.343, 8.15], [3.629, 8.592, 5.806], [8.659, 4.837, 9.462], [6.535, 8.962, 5.802], [9.963, 1.967, 6.225], [4.356, 5.309, 8.066], [5.064, 4.512, 15.55], [9.2, 5.596, 5.127], [4.412, 2.69, 12.597], [3.112, 0.319, 10.0], [4.385, 8.392, 11.238], [9.418, 10.006, 8.735], [1.372, 5.433, 5.174], [4.016, 4.548, 5.055], [2.956, 5.472, 7.268], [5.168, 4.098, 7.342], [2.117, 0.875, 7.672], [9.501, 1.736, 12.856], [3.246, 7.139, 5.235], [9.157, 5.873, 8.3], [7.29, 0.81, 12.199], [4.674, 7.574, 22.701], [5.311, 2.382, 13.874], [1.176, 10.389, 22.656], [8.214, 10.14, 16.679], [8.165, 8.877, 14.715], [1.176, 3.769, 21.166], [4.676, 9.02, 21.179], [1.476, 0.167, 12.29], [6.428, 5.184, 20.684], [2.816, 7.767, 18.397], [4.484, 6.585, 17.645], [8.601, 0.89, 15.22], [4.675, 3.768, 21.168], [9.528, 0.508, 17.853], [3.097, 0.19, 14.475], [6.428, 10.434, 20.694], [1.175, 5.134, 22.641], [8.173, 10.388, 22.655], [8.178, 5.135, 22.641], [2.926, 5.182, 20.685], [1.248, 6.399, 18.891], [3.017, 9.237, 16.98], [9.913, 7.69, 14.993], [8.173, 2.33, 22.697], [10.75, 7.056, 13.265], [8.173, 7.575, 22.7], [0.701, 9.306, 15.336], [6.425, 6.43, 22.271], [0.908, 5.173, 17.406], [4.674, 2.328, 22.699], [1.176, 9.022, 21.181], [9.732, 2.456, 14.757], [8.358, 5.032, 16.471], [2.926, 2.654, 20.884], [9.926, 7.908, 20.889], [8.175, 9.021, 21.18], [9.924, 10.434, 20.699], [6.214, 7.673, 18.502], [6.425, 7.907, 20.888], [2.925, 10.435, 20.697], [9.925, 6.429, 22.271], [9.924, 1.187, 22.28], [2.925, 6.43, 22.271], [9.984, 3.322, 16.787], [9.954, 7.605, 18.731], [1.175, 2.33, 22.696], [10.086, 2.21, 18.536], [6.425, 1.183, 22.278], [1.089, 8.833, 19.003], [6.04, 2.774, 15.64], [6.495, 8.906, 16.901], [4.596, 3.119, 19.058], [6.762, 1.141, 17.146], [1.065, 1.519, 14.66], [8.104, 6.256, 14.73], [9.924, 2.655, 20.885], [4.679, 10.386, 22.653], [8.324, 2.918, 19.138], [4.676, 5.134, 22.641], [4.608, 8.652, 19.107], [1.768, 1.299, 17.442], [1.245, 3.446, 18.894], [6.706, 7.574, 15.363], [9.926, 5.182, 20.684], [6.424, 2.655, 20.885], [8.174, 3.77, 21.166], [2.926, 7.908, 20.889], [8.074, 8.408, 19.11], [6.491, 2.39, 18.634], [2.925, 1.185, 22.279], [9.429, 8.321, 16.922], [1.175, 7.575, 22.7], [2.189, 6.702, 16.639], [1.761, 4.395, 8.654], [8.393, 10.472, 13.606], [7.897, 3.538, 14.968], [1.834, 2.987, 10.945], [3.834, 5.903, 15.808], [4.56, 6.848, 11.779], [1.482, 4.837, 11.543], [2.017, 10.394, 16.025], [4.824, 7.207, 14.884], [6.801, 3.803, 17.328], [7.02, 6.449, 17.018], [3.077, 2.702, 17.911], [10.343, 5.872, 15.796], [8.304, 4.717, 13.435], [2.633, 5.399, 14.325], [4.305, 2.055, 16.703], [9.434, 5.686, 18.09], [1.097, 5.378, 13.207], [10.272, 4.155, 13.731]]}, "run_times": ["melt and quench of 2 cells with the learned potential PET-MAD, 64 runs (164 atoms): 1,994 to 6,087 s each on 4 vCPUs (AMD EPYC, Intel Xeon).", "r²SCAN relaxation, 128 runs (164 atoms): 133 to 857 s each on 16 vCPUs (AMD EPYC, Intel Xeon).", "HSE06 single point, 4 runs (164 atoms): 592 to 781 s each on 16 vCPUs (AMD EPYC, Intel Xeon)."]}